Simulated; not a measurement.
{"formula": "GaCr4S8", "space_group": "F-43m", "property": "band gap", "method": {"name": "HSE06, without phonons or spin–orbit coupling", "program": "dft", "known_error": "In our tests HSE06 and r²SCAN disagreed on which magnets are half-metals, as on Co₂MnSi and Co₂FeSi, and we have no test of one spin's gap against measurement."}, "notes": ["HSE06 exaggerates a metal's splitting of the spins, and can make a half-metal of one that really has no such gap, or no moments.", "The calculation keeps the crystal's symmetry, so it could miss a gap that needs orbitals or charges to order, or atoms to pair.", "The remaining notes are on the crystal's structure and ground state.", "Without a U, r²SCAN can turn an insulating sulfide or selenide with moments into a metal, as r²SCAN did GaV₄S₈ in our tests, though most such metals had no gap in HSE06 either.", "r²SCAN can give a metal moments that are too large, or that the real one lacks, and can choose the wrong order."], "values": {"band_gap_eV": 0.0, "gap_of_one_spin_eV": 1.64}, "structure": {"cell": {"a": 9.879}, "sites": [["Ga", "4a", 0, 0, 0], ["Cr", "16e", 0.3825, 0.3825, 0.3825], ["S", "16e", 0.134, 0.134, 0.134], ["S", "16e", 0.6189, 0.6189, 0.6189]], "relaxed_in": "r²SCAN", "starting_structure": "a calculated one from the Materials Project"}, "ground_state": {"method": "r²SCAN", "program": "dft", "energy_above_hull_meV_per_atom": 13, "band_gap_eV": 0.0, "magnetic_order": "ferromagnetic"}, "notes_on_the_results": {"notes": ["It is a half-metal in HSE06: the minority spin has a gap of 1.64 eV, with the Fermi level about 0.3 eV above the gap's lower edge.", "In r²SCAN it is a half-metal too.", "The remaining notes are on the crystal's structure and ground state.", "The ground state's Fermi level lies less than 0.1 eV below a gap of about 0.5 eV, with 1 hole between them for every 13 atoms."]}, "run_times": {"this_property": ["HSE06 single point with band energies, 2 runs (13 atoms, 4×4×4 k-mesh, bands at 2 k-points, spin-polarised): 58 to 67 s each on 16 vCPUs (AMD EPYC).", "PBEsol+U single point, 6 runs (13 atoms, 16 k-points, spin-polarised): 5 to 15 s each on 4 vCPUs (AMD EPYC), summing to 72 s.", "PBEsol+U search for the lowest filling of the orbitals (13 atoms, 16 k-points, spin-polarised, light settings): 7 s on 4 vCPUs (AMD EPYC).", "Together these used 39 vCPU-minutes."]}}